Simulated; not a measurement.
{"formula": "Na3Sc2TcO6", "space_group": "C2/m", "property": "band gap", "method": {"name": "HSE06, without phonons or spin–orbit coupling", "program": "dft", "known_error": "In our one test on a magnet of a 4d or 5d metal HSE06's gap was about 2 eV wider than the measured one, and in 44 magnetic insulators of 3d metals it missed by 0.7 eV on average."}, "notes": ["Whether the gap is direct is judged in the zone of the magnetic cell, which is twice as large as the crystal's primitive cell and folds its bands.", "The remaining notes are on the crystal's structure and ground state.", "r²SCAN can choose the wrong magnetic order, or give one to a crystal that really has none."], "structure": {"cell": {"a": 5.435, "b": 9.29, "c": 5.686, "beta": 107.85}, "sites": [["Na", "2a", 0, 0, 0], ["Na", "4g", 0, 0.3364, 0], ["Sc", "4h", 0, 0.1722, 0.5], ["Tc", "2d", 0, 0.5, 0.5], ["O", "4i", 0.2418, 0, 0.7007], ["O", "8j", 0.2425, 0.332, 0.713]], "relaxed_in": "r²SCAN", "starting_structure": "a calculated one from the Alexandria database"}, "values": {"band_gap_eV": 2.15, "gap_type": "indirect", "least_direct_gap_eV": 2.19}, "ground_state": {"method": "r²SCAN", "program": "dft", "energy_above_hull_meV_per_atom": 66, "band_gap_eV": 0.76, "magnetic_order": "antiferromagnetic"}, "run_times": {"this_property": ["HSE06 single point with band energies (24 atoms, 36 k-points, bands at 6 k-points, spin-polarised): 1.8 min on 16 vCPUs (Intel Xeon)."]}}